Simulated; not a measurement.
{"formula": "RbNaMgP2O7", "space_group": "Cmc2_1", "property": "piezoelectric response", "method": {"name": "r²SCAN, from the Berry phases and stresses of strained cells, the Born charges and the vibrations at Γ, at 0 K", "program": "dft", "known_error": "In our tests of r²SCAN on three crystals like wurtzite, d₃₃ was 2 to 20% from the measured one, and a soft crystal's coefficients, or those whose electrons' and atoms' parts largely cancel, can be much further off."}, "notes": ["The remaining notes are on the crystal's structure and ground state.", "A real form can lie above another if it is made at high pressure or temperature. DFT can also misrank two forms, as r²SCAN puts rutile above anatase, and hcp Co above bcc.", "The gap in r²SCAN is typically 20 to 30% too narrow, by our tests."], "values": {"largest_longitudinal_e_C_per_m2": null, "largest_longitudinal_d_pC_per_N": null, "largest_shear_d_pC_per_N": null, "size_of_hydrostatic_d_pC_per_N": null, "largest_longitudinal_g_mV_m_per_N": null, "largest_thickness_coupling_k2_percent": null, "largest_shear_thickness_coupling_k2_percent": null, "largest_clamped_film_e31f_C_per_m2": null, "largest_harvesting_figure_GPa": null, "e_C_per_m2": null, "d_pC_per_N": null}, "structure": {"cell": {"a": 5.263, "b": 14.444, "c": 9.746}, "sites": [["Rb", "4a", 0, 0.1011, 0], ["Na", "4a", 0, 0.3611, 0.1942], ["Mg", "4a", 0, 0.1874, 0.4302], ["P", "4a", 0, 0.285, 0.7369], ["P", "4a", 0, 0.4445, 0.9092], ["O", "4a", 0, 0.2725, 0.5835], ["O", "4a", 0, 0.3963, 0.7566], ["O", "4a", 0, 0.4538, 0.38], ["O", "8b", 0.2369, 0.409, 0.9828], ["O", "8b", 0.2404, 0.2489, 0.8049]], "relaxed_in": "r²SCAN", "starting_structure": "a calculated one from the Materials Cloud three-dimensional crystals database, as copied in the data set Massive Atomic Diversity"}, "ground_state": {"method": "r²SCAN", "program": "dft", "energy_above_hull_meV_per_atom": 6, "magnetic_order": "none"}, "notes_on_the_results": {"notes": ["No reliable coefficients were found. A vibration at Γ is imaginary, at 68i cm⁻¹, so in r²SCAN the crystal would distort, unless zero-point motion or heat holds it. The response to a strain is given only at a minimum. That vibration's kinetic energy is 93% O. Moving the atoms along the vibration at 68i cm⁻¹ would lower the space group to Cc.", "The remaining notes are on the crystal's structure and ground state.", "The crystal lies 6 meV per atom above another structure of this formula, a measured one (COD 4127085) in space group Pna2_1."]}, "run_times": {"this_property": ["r²SCAN DFPT Γ-point phonons, permittivity and Born charges with their ground state (24 atoms, 45 k-points, further k-points of its own for the field's response): 1.8 min on 16 vCPUs (Intel Xeon)."]}}